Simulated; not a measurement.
{"material": "amorphous Si₇₄N₂₆ at 2.535 g/cm³", "family": "covalent amorphous films", "design": {"base": "Si", "second": "N", "second_percent": 26, "third": null, "third_percent": 0, "fourth": null, "fourth_percent": 0, "packing": 99}, "nominal_atomic_percent": {"N": 26.0, "Si": 74.0}, "method": "One cell of this glass, which learned potentials quenched from the melt and DFT then relaxed. One cell's values scatter about the glass's. Springs hindered gas molecules from forming while it was hot, and where there is Si they also hinder any O from bonding to C or H. The density is an input. So fast a quench leaves far more dangling bonds than a real film has, and the composition may really crystallise or unmix. VASP then calculated the cells in r²SCAN+rVV10 at one k-point, without spin. A cell counts as relaxed if no force is over 0.15 eV/Å. A learned potential proposes how the ions follow a strain or a field, and directions in which it slides are pinned. That can leave one cell's modulus a fifth too high. The moduli are Voigt's averages, an upper bound. Neighbours are counted within 0.4 Å of the sum of their covalent radii but not across four-membered rings, and their means are over the atoms other than hydrogen. The mean bond length averages each kind of bond's median, and leaves out bonds to hydrogen. The formation energy is from the elements' crystals and molecules, whose runs had their own cutoff and k-meshes, with no correction. The electrons' responses are plain r²SCAN's. The spectrum is of independent electrons on a finer mesh, with the empty bands raised by HSE06's shift. The index is at 633 nm, from ε∞ in a finite field, with that spectrum's dispersion. A defect's absorption can pull a cell's index below √ε∞.", "check_against_measurements": {"summary": "Against measurements on deposited films, at their measured densities, this method's mean error, and its root-mean-square error in a change, were: Young's modulus 15% high and 31% (9 cases, and 4 with no value); index 31% high and 76% (10 cases, and 7 with no value); dielectric constant κ 4% low and 23% (13 cases, and 1 with no value). Over amorphous materials of all sorts, they were 1% high and 2% for 50 bond lengths, and 1% high and 13% for 53 coordination numbers. The index did no better than predicting no change. No formation energy or thermal conductivity was compared.", "properties": {"Young's modulus": {"bar": "missed, with an error in a change of 31%, against a bar of 22% and 143% for predicting no change", "least_change_taken_as_resolved": "37%"}, "dielectric constant κ": {"bar": "missed, with an error in a change of 23%, against a bar of 15% and 40% for predicting no change", "least_change_taken_as_resolved": "27%"}, "mean bond length": {"bar": "missed, with an error in a change of 2.7% among films, against a bar of 2% and 22% for predicting no change", "least_change_taken_as_resolved": "4%"}, "mean coordination number": {"bar": "missed, with an error in a change of 13% (15% among films), against a bar of 10% and 69% for predicting no change", "least_change_taken_as_resolved": "17%"}}, "failed": {"refractive index": "an error in a change of 76%, against a bar of 3.5% and 18% for predicting no change"}}, "atoms_in_the_cell": {"N": 26, "Si": 74}, "density_g_per_cm3": 2.535, "youngs_modulus_gpa": 147.737, "mean_coordination": 3.72, "mean_bond_length_angstrom": 2.104, "formation_energy_ev_per_atom": -0.278, "pressure_gpa": -0.383, "static_dielectric_constant": 13.748, "refractive_index": 3.68, "bulk_modulus_gpa": 98.262, "shear_modulus_gpa": 59.122, "electronic_dielectric_constant": 10.691, "hse06_gap_between_levels_at_gamma_ev": 1.142, "failures": [], "structure_from_the_learned_potential": {"cubic_cell_side_angstrom": 11.696, "positions_angstrom": {"N": [[8.422, 0.966, 7.371], [1.012, 8.492, 2.28], [0.581, 1.329, 4.171], [6.478, 2.165, 8.884], [10.681, 6.636, 2.922], [2.962, 3.882, 0.486], [9.982, 2.272, 5.357], [9.643, 4.997, 5.242], [11.398, 3.88, 7.37], [8.081, 7.467, 2.3], [5.917, 2.494, 6.319], [9.857, 1.747, 2.532], [10.176, 8.928, 1.075], [10.226, 2.216, 9.231], [8.397, 3.603, 7.271], [11.101, 10.88, 2.821], [1.745, 5.878, 2.983], [11.56, 3.93, 3.69], [2.19, 2.977, 2.786], [9.792, 6.259, 0.26], [8.962, 4.992, 9.556], [1.076, 2.888, 10.09], [9.661, 3.355, 0.091], [9.402, 4.434, 2.304], [0.361, 4.425, 0.931], [2.129, 5.502, 10.527]], "Si": [[4.03, 1.001, 10.442], [1.202, 11.154, 0.201], [1.115, 4.297, 2.533], [7.273, 2.285, 7.381], [9.733, 0.042, 2.163], [9.16, 9.189, 5.45], [5.771, 1.728, 4.742], [4.976, 2.859, 9.405], [9.678, 7.353, 1.615], [3.986, 9.077, 9.846], [6.918, 1.038, 0.701], [9.29, 10.29, 9.567], [4.38, 7.046, 1.312], [11.614, 9.719, 1.652], [2.494, 8.562, 1.258], [7.332, 0.013, 4.86], [8.579, 6.144, 6.043], [5.527, 8.623, 11.59], [7.667, 10.833, 2.783], [6.478, 6.214, 4.854], [8.028, 5.115, 8.049], [3.854, 7.263, 8.293], [2.489, 8.36, 6.576], [7.06, 9.916, 8.776], [0.916, 9.979, 7.501], [7.006, 7.752, 9.991], [1.348, 0.571, 8.084], [5.934, 8.46, 4.931], [3.1, 10.838, 1.587], [10.197, 7.634, 6.755], [6.733, 4.216, 1.285], [4.859, 11.034, 8.962], [8.824, 2.898, 1.587], [2.091, 2.186, 4.344], [1.024, 5.041, 7.021], [6.792, 6.287, 2.441], [2.699, 10.565, 3.835], [3.566, 0.527, 7.274], [0.07, 2.627, 8.608], [2.794, 3.877, 5.925], [1.899, 9.238, 10.815], [3.616, 5.351, 11.484], [5.632, 4.658, 10.707], [0.453, 11.297, 4.133], [7.106, 9.871, 6.39], [0.619, 7.065, 5.803], [3.544, 2.845, 1.739], [9.093, 6.538, 10.381], [10.235, 5.066, 3.641], [7.853, 8.704, 3.539], [1.686, 1.191, 10.301], [4.519, 4.927, 4.646], [9.906, 3.666, 6.355], [3.707, 0.598, 4.929], [10.138, 8.153, 9.03], [9.182, 0.837, 8.961], [1.892, 6.221, 8.961], [3.351, 6.463, 3.373], [4.556, 0.862, 0.959], [7.48, 1.76, 10.238], [6.935, 10.38, 0.646], [9.314, 0.752, 5.901], [10.902, 2.313, 3.869], [9.172, 3.306, 10.165], [1.46, 4.088, 11.303], [9.243, 10.242, 0.276], [4.36, 2.717, 7.185], [3.61, 8.544, 4.543], [0.694, 8.277, 9.158], [10.89, 10.668, 5.985], [0.594, 7.142, 3.32], [5.953, 6.049, 8.827], [10.342, 4.711, 0.846], [5.37, 3.413, 3.06]]}}, "structure_relaxed_by_dft": {"cubic_cell_side_angstrom": 11.696, "positions_angstrom": {"N": [[8.426, 0.961, 7.369], [1.008, 8.506, 2.283], [0.597, 1.344, 4.168], [6.484, 2.13, 8.891], [10.701, 6.622, 2.904], [2.951, 3.864, 0.459], [9.983, 2.265, 5.35], [9.623, 4.976, 5.235], [11.404, 3.888, 7.368], [8.126, 7.442, 2.338], [5.915, 2.506, 6.31], [9.874, 1.76, 2.52], [10.181, 8.935, 1.078], [10.216, 2.221, 9.198], [8.39, 3.592, 7.265], [11.105, 10.909, 2.823], [1.765, 5.899, 2.996], [11.551, 3.94, 3.683], [2.19, 3.0, 2.787], [9.783, 6.26, 0.256], [8.918, 4.987, 9.546], [1.051, 2.868, 10.096], [9.662, 3.37, 0.077], [9.366, 4.436, 2.308], [0.357, 4.433, 0.946], [2.081, 5.482, 10.502]], "Si": [[4.001, 1.017, 10.447], [1.192, 11.164, 0.214], [1.116, 4.32, 2.541], [7.269, 2.279, 7.379], [9.708, 0.049, 2.168], [9.211, 9.157, 5.496], [5.803, 1.739, 4.721], [4.976, 2.847, 9.405], [9.712, 7.354, 1.605], [3.986, 9.106, 9.872], [6.932, 1.025, 0.694], [9.279, 10.286, 9.58], [4.271, 7.048, 1.254], [11.606, 9.738, 1.66], [2.474, 8.575, 1.229], [7.339, 0.01, 4.87], [8.59, 6.131, 6.054], [5.526, 8.593, 11.616], [7.686, 10.796, 2.818], [6.471, 6.224, 4.888], [7.985, 5.105, 8.031], [3.854, 7.3, 8.324], [2.497, 8.407, 6.566], [7.054, 9.918, 8.778], [0.901, 9.99, 7.491], [7.0, 7.755, 10.012], [1.354, 0.561, 8.097], [5.954, 8.467, 4.946], [3.118, 10.837, 1.579], [10.196, 7.585, 6.785], [6.712, 4.243, 1.195], [4.863, 11.057, 8.97], [8.817, 2.878, 1.565], [2.104, 2.197, 4.336], [1.036, 5.046, 7.01], [6.953, 6.181, 2.505], [2.718, 10.574, 3.825], [3.563, 0.535, 7.27], [0.067, 2.622, 8.593], [2.785, 3.86, 5.921], [1.884, 9.273, 10.789], [3.575, 5.351, 11.462], [5.581, 4.674, 10.68], [0.463, 11.31, 4.15], [7.133, 9.866, 6.396], [0.615, 7.082, 5.815], [3.53, 2.849, 1.732], [9.062, 6.537, 10.382], [10.225, 5.062, 3.637], [7.919, 8.686, 3.592], [1.667, 1.18, 10.324], [4.538, 4.911, 4.645], [9.905, 3.657, 6.351], [3.726, 0.602, 4.921], [10.137, 8.135, 9.05], [9.209, 0.816, 8.943], [1.895, 6.222, 8.942], [3.383, 6.472, 3.391], [4.563, 0.873, 0.959], [7.501, 1.72, 10.237], [6.913, 10.361, 0.695], [9.332, 0.743, 5.905], [10.907, 2.321, 3.864], [9.151, 3.309, 10.155], [1.437, 4.074, 11.304], [9.227, 10.25, 0.273], [4.353, 2.714, 7.191], [3.631, 8.554, 4.538], [0.683, 8.289, 9.141], [10.888, 10.674, 5.976], [0.6, 7.159, 3.341], [5.951, 6.069, 8.822], [10.336, 4.721, 0.852], [5.379, 3.426, 3.016]]}}, "run_times": ["melt and quenches on learned NEPs in LAMMPS, and an anneal on PET-MAD-S 1.6, 6 runs (100 atoms): 3,930 to 4,200 s each on 4 vCPUs (AMD EPYC).", "r²SCAN+rVV10 relaxation in VASP, 6 runs (100 atoms): 392 to 981 s each on 16 vCPUs (AMD EPYC).", "r²SCAN response to a field in VASP, 3 runs (100 atoms): 1,556 to 3,380 s each on 16 vCPUs (AMD EPYC).", "r²SCAN+rVV10 force constants in VASP, 3 runs (100 atoms): 647 to 944 s each on 16 vCPUs (AMD EPYC).", "r²SCAN+rVV10 elastic constants in VASP, 6 runs (100 atoms): 1,069 to 1,561 s each on 16 vCPUs (AMD EPYC).", "HSE06 levels in VASP, 4 runs (100 atoms): 108 to 450 s each on 16 vCPUs (AMD EPYC).", "r²SCAN optical spectrum in VASP, 4 runs (100 atoms): 490 to 787 s each on 16 vCPUs (AMD EPYC, Intel Xeon).", "r²SCAN response to a field in VASP, with no result: 83 s on 16 vCPUs (AMD EPYC)."]}